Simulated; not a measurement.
{"formula": "YScAuZn", "space_group": "F-43m", "property": "relaxed structure and formation energy", "method": {"name": "r²SCAN", "program": "our DFT code", "known_error": "On alloys and other crystals with few anions or none in our tests, it missed measured formation enthalpies by 0.05 eV per atom and volumes by 1.5% on average. Its competing phases and elements may have used any of our builds. Put on one zero, their energies agreed within 0.13 meV per atom in nine of ten, but about one magnetic run in fifty ended in another state."}, "notes": ["A learned potential took the relaxation's first steps, and DFT finished it. No distortion of lower symmetry was looked for, except any that an order of spins or orbitals brings, so the crystal may be unstable against one.", "The values with spin–orbit coupling rest on a further run, with no atom moved. All the others leave it out. In our tests on six compounds, our DFT code and VASP differed by 0.01 eV per atom on average in the coupling's effect on the formation energy.", "The hull is built from a list of measured and predicted phases of these elements, in the same method. Most of those were relaxed by a learned potential and then loosely by DFT, which in a few left the potential's cell as it was.", "In our tests the cohesive energies of 22 transition metals missed by 0.4 eV per atom on average, and a compound carries its elements' errors in proportion.", "The states at the Fermi level are averaged over about 0.1 eV.", "Our list of phases has no other structure of this formula, so none was compared."], "structure": {"cell": {"a": 6.948}, "sites": [["Y", "4a", 0, 0, 0], ["Sc", "4b", 0.5, 0.5, 0.5], ["Au", "4c", 0.25, 0.25, 0.25], ["Zn", "4d", 0.75, 0.75, 0.75]], "relaxed_in": "r²SCAN", "before_relaxation": {"source": "a calculated one from the Alexandria database", "space_group": "F-43m", "cell": {"a": 6.99}, "sites": [["Y", "4a", 0, 0, 0], ["Sc", "4b", 0.5, 0.5, 0.5], ["Au", "4c", 0.25, 0.25, 0.25], ["Zn", "4d", 0.75, 0.75, 0.75]]}}, "values": {"formation_energy_eV_per_atom": -0.618, "energy_above_hull_meV_per_atom": 65, "cohesive_energy_eV_per_atom": 3.88, "band_gap_eV": 0.0, "states_at_fermi_level_per_eV_per_atom": 0.63, "unenhanced_sommerfeld_coefficient_mJ_per_K2_per_mol_of_atoms": 1.48, "density_g_per_cm3": 7.85, "volume_Å3_per_atom": 20.97, "magnetic_order": "none", "formation_energy_with_spin_orbit_eV_per_atom": -0.636, "band_gap_with_spin_orbit_eV": 0.0, "states_at_fermi_level_with_spin_orbit_per_eV_per_atom": 0.65, "dimensions_of_bonding": 3, "is_polar": false, "nearest_neighbours_Å": {"Sc–Au": 3.01, "Y–Au": 3.01, "Y–Zn": 3.01}, "neighbours": {"Y": "4 Zn at 3.01 Å, 4 Au at 3.01 Å and 6 Sc at 3.47 Å", "Sc": "4 Au at 3.01 Å, 4 Zn at 3.01 Å and 6 Y at 3.47 Å", "Au": "4 Y at 3.01 Å, 4 Sc at 3.01 Å and 6 Zn at 3.47 Å", "Zn": "4 Y at 3.01 Å, 4 Sc at 3.01 Å and 6 Au at 3.47 Å"}, "lowest_mixture_of_other_formulas": [{"formula": "YAu", "space_group": "Cmcm", "share_of_atoms": 0.5, "formation_energy_eV_per_atom": -0.957, "structure_is_from": "the Materials Project"}, {"formula": "ScZn", "space_group": "Pm-3m", "share_of_atoms": 0.5, "formation_energy_eV_per_atom": -0.407, "structure_is_from": "the Materials Project"}], "energy_above_that_mixture_meV_per_atom": 65}, "notes_on_the_results": {"notes": ["The formation energy is relative to hcp Y (ferromagnetic in r²SCAN, unlike the real metal; the moments lower that metal by about 40 meV per Y atom), hcp Sc (ferromagnetic in r²SCAN, unlike the real metal; the moments lower that metal by about 40 meV per Sc atom), fcc Au and hcp Zn.", "No lower state came from starting with parallel or opposed spins."]}, "run_times": {"relaxation_and_ground_state": ["The learned potential PET-MAD, first guess at the structure, which DFT may not use (4 atoms): 11 s on 4 vCPUs (Intel Xeon).", "Our DFT code, r²SCAN single point, 9 runs: from 5 s (4 atoms, 432 k-points, light settings) to 20 s (8 atoms, 256 k-points, spin-polarised, light settings) on 4 vCPUs (AMD EPYC), summing to 82 s.", "Our DFT code, r²SCAN relaxation, 2 runs (4 atoms, 4 steps): 8 s (432 k-points) and 19 s (14×14×14 k-mesh) on 4 vCPUs (AMD EPYC).", "Our DFT code, r²SCAN single point with band energies (4 atoms, 8×8×8 k-mesh, bands at 108 k-points): 11 s on 4 vCPUs (AMD EPYC).", "Our DFT code, r²SCAN single point with density of states (4 atoms, 12×12×12 k-mesh): 12 s on 4 vCPUs (AMD EPYC).", "Our DFT code, r²SCAN+SOC single point with density of states (4 atoms, 12×12×12 k-mesh): 12 s on 16 vCPUs (AMD EPYC).", "Together these used 13 vCPU-minutes."]}}